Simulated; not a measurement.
{"formula": "LiCa2Fe2N3", "space_group": "C2/c", "property": "magnetic ground state among collinear orders", "method": {"name": "r²SCAN", "program": "dft", "known_error": "On insulators without a U in our tests, it told rightly whether a magnet has a net moment or is an antiferromagnet in 124 of 135, missed measured ordered moments by 0.4 μB on average, and gave an order to 9 of 22 that really have none. Its competing phases and elements may have used any of our builds. Put on one zero, their energies agreed within 0.13 meV per atom in nine of ten, but about one magnetic run in fifty ended in another state."}, "notes": ["The moments are spins alone, and a site's is that within a sphere whose radius is about 0.4 of its atom's shortest bond.", "A label such as N2 counts that element's sites, in the structure's order."], "caution": "Some of these results are doubtful; see the notes after them.", "values": {"magnetic_order": "antiferromagnetic", "kind_of_order_is_decided_in_this_method": true, "net_moment_μB_per_formula_unit": 0.0, "site_moments_μB": {"Fe": [2.36, -2.36], "N2": [0.03, -0.03]}, "list_of_orders": [{"order": "the ground state's order (spins opposed in all of the Fe–Fe pairs at 2.37 Å, all at 2.50 Å, none at 4.41 Å and all at 4.89 Å)", "energy_meV_per_magnetic_atom": -418}, {"order": "spins opposed in all of the Fe–Fe pairs at 2.37 Å, all at 2.50 Å, all at 4.41 Å and 1/4 at 4.89 Å", "energy_meV_per_magnetic_atom": -417}, {"order": "spins opposed in all of the Fe–Fe pairs at 2.37 Å, all at 2.50 Å, none at 4.41 Å and half at 4.89 Å", "energy_meV_per_magnetic_atom": -415}, {"order": "spins opposed in all of the Fe–Fe pairs at 2.37 Å, none at 2.50 Å, none at 4.41 Å and 3/4 at 4.89 Å", "energy_meV_per_magnetic_atom": -254}, {"order": "parallel spins (1.7 μB on Fe)", "energy_meV_per_magnetic_atom": 0}]}, "structure": {"cell": {"a": 6.281, "b": 10.994, "c": 6.323, "beta": 94.3}, "sites": [["Li", "4e", 0, 0.1841, 0.25], ["Ca", "8f", 0.2436, 0.0624, 0.9006], ["Fe", "8f", 0.1267, 0.2973, 0.6069], ["N", "4e", 0, 0.5782, 0.25], ["N", "8f", 0.1378, 0.1335, 0.527]], "relaxed_in": "r²SCAN", "starting_structure": "a calculated one from the Open Quantum Materials Database"}, "ground_state": {"method": "r²SCAN", "program": "dft", "energy_above_hull_meV_per_atom": 0}, "notes_on_the_results": {"notes": ["By their coarse meshes of k-points, the list's energies can be several meV off.", "Spins are opposed in all of the Fe–Fe pairs at 2.37 Å and in all at 2.50 Å. The spins form alternating (1 1 −1) layers, 2.0 to 2.3 Å apart.", "This is the lowest state found from 29 collinear starts. The list's distances and energies, per Fe, are from rougher runs with fewer k-points, on one structure close to the final one. With the two compared states relaxed and with the full k-points, this state lies 391 meV per Fe below parallel spins. The list leaves out further states, from −253 up. In the list, the states at −254 and 0 are metals.", "Without a U, the gap in r²SCAN of a compound with moments on an open d shell can be several times too narrow."]}}